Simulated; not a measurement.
{"step": "CH3CH2OH* → CH2CH2OH* + H*", "covered_by": "CH2CHCHCH2*, 2 in the cell, or 1.8 a nm²", "face": "Mo(110)", "about": "Part of a network of reactions for the thermal atomic layer deposition of Mo on itself. The slab was cut from the crystal at rev-vdW-DF2's lattice (a = 3.149 Å), and is 6.7 Å thick, with its lowest 50% of atoms held. In rev-vdW-DF2's tests of this slab with Cl, CO and an adatom, a finer k-mesh than the energies' moved an energy of adsorption by up to 0.03 eV (1.5%), a wider cell (where the site was the same) by 0.02 eV (0.8%), and more held layers by 0.02 eV (0.9%), where the percentages are of those energies' mean size. ", "method": "Plane-wave PAW DFT in our DFT code. rev-vdW-DF2 made the structures and vibrations, from starts that learned potentials proposed, and r²SCAN+rVV10, optB88-vdW and RPBE are single points on those structures. optB88-vdW is close kin to rev-vdW-DF2, so their agreement shows little. RPBE has no dispersion, so it binds large fragments too weakly, to the slab and to each other. A star marks what is adsorbed. Energies are electronic, with no zero-point energy unless they say so. PET-MAD ran with D3 dispersion. The slab is Mo64, with its lowest 32 atoms held, in a cell of 1.12 nm² by 25 Å, with a dipole correction. Its k-mesh is 2×2 shifted for structures and 3×3 for energies, which are extrapolated from a Gaussian smearing of 0.2 eV. Each energy had a search for lower electronic states. rev-vdW-DF2's also tested for a magnet, and the other methods have spin only where it found one. In a bond or a structure the slab's atoms are marked (s) and the layer's (l), and z is from the slab's highest atom under the layer alone. Atoms count as bonded within 1.22 times the sum of their covalent radii plus 0.1 Å, and hollows of different stacking aren't told apart. Wavenumbers are with the slab held still, so by the reduced mass the stretch of a bond to one of its atoms is too low, by up to about half where that atom is much the lighter. The layer is held still too, so the stretch of a heavy atom's bond to one of its light atoms can be several times too low. The layer's copies are spectators, and whatever the equation names is added to them. Every structure has that same count, which stay whole on the slab but are arranged anew, and its energy is taken against the layer alone, as its own search arranged it, which needn't be the lowest way. What is added can squeeze the spectators into the rest of a small cell, which can cost more than on a wide face at this coverage. Only a metal atom that is added, bare or in a complex, may bond to spectators, and not if one of its ligands is their like. Any other bond to one counts as another species, and so as another step. Whether such a layer would form, or last at a process's temperature, isn't tested here. Each reactant and product is at its lowest found, in a cell of its own with the whole layer.", "the_layer_alone_in_rev-vdW-DF2": {"copies_by_their_bonds": {"C to 2 Mo (×4); H to 1 Mo": 1, "C to 1 Mo; C to 2 Mo (×2); C to 3 Mo; H to 1 Mo (×2)": 1}}, "search": "The learned potential PET-MAD began 18 scans and 40 guesses with the bonds half made, tried tops in 64 further arrangements of the spectators, and refined the lowest. DFT tried 3 of its lowest paths, and a lower one may exist. Moves between sites, of the spectators too, are taken to be faster than the step.", "known_errors": ["Against 15 barriers of small molecules on Ru, Rh, Ir and NiAl, derived from measurements (three are those of functionals that match molecular beams, one of them RPBE), the mean absolute error was 0.41 eV (46% of the mean size) in rev-vdW-DF2, 0.50 (55%) in r²SCAN+rVV10, 0.35 (39%) in optB88-vdW and 0.16 (18%) in RPBE. On average rev-vdW-DF2 put the 7 from the gas 0.56 eV (77%) too low, the 5 splittings on the surface 0.29 eV (31%) too low and the 3 recombinations 0.28 eV (22%) too high. In rev-vdW-DF2, 29 differences between them of over 0.2 eV (0.87 on average) were 58% off, and 86% had the right sign. So rev-vdW-DF2 missed our pass mark (0.2 eV and 25%, with differences under 50% off and 85% right in sign). RPBE met it. Trends between faces are barely tested. No measured case had a halogen, a precursor or a large ligand, or was on Mo or a silicide.", "That check is of clean faces. Among spectators only two values were checked, water's binding among O on Ru and CO's barrier to burning among O on Rh (with 0.44 of a layer, against the measured 0.5), and the mean absolute error was 0.18 eV (20% of the mean size) in rev-vdW-DF2, 0.33 (37%) in r²SCAN+rVV10, 0.18 (21%) in optB88-vdW and 0.27 (30%) in RPBE. These are too few for a pass.", "A lower arrangement may exist. A fragment that is no step's reactant has seldom had such a start.", "Of 161 random states and tops on covered faces, a search twice as long from another seed found one lower by over 0.1 eV for 29 (18%), by 1.12 eV at most, and only a higher one for 25. It found one for 1 of the 2 that had none.", "In 14 random cases with no spin in the narrower cells, VASP's r²SCAN+rVV10 gave the saddles' heights over their two ends within 0.008 eV of this program's on average (1.0% of their mean size), and 0.04 eV at worst."], "outcome": "The top is a saddle that was converged on DFT's forces, with a negative curvature along its mode. DFT relaxations from its two sides gave the structures before and after it. Those could stop at 0.05 eV/Å, so either may be a shelf and no true minimum.", "top_above_the_reactants_eV": {"covered": {"rev-vdW-DF2": 0.77, "r²SCAN+rVV10": 0.78, "optB88-vdW": 0.87, "RPBE": 1.04, "range": "0.27 eV, 31% of their mean size (0.10 eV without RPBE)"}, "clean": {"rev-vdW-DF2": 0.63, "r²SCAN+rVV10": 0.64, "optB88-vdW": 0.71, "RPBE": 0.92}}, "top_above_the_free_molecule_eV": {"covered": {"rev-vdW-DF2": -0.05, "r²SCAN+rVV10": -0.17, "optB88-vdW": -0.03, "RPBE": 1.08, "range": "1.25 eV, 376% of their mean size (0.14 eV without RPBE)", "signs": "differ, but only by RPBE's"}, "clean": {"rev-vdW-DF2": -0.29, "r²SCAN+rVV10": -0.44, "optB88-vdW": -0.25, "RPBE": 0.78}}, "top_above_the_products_eV": {"covered": {"rev-vdW-DF2": 1.33, "r²SCAN+rVV10": 1.54, "optB88-vdW": 1.27, "RPBE": 1.09, "range": "0.45 eV, 34% of their mean size (0.27 eV without RPBE)"}, "clean": {"rev-vdW-DF2": 1.19, "r²SCAN+rVV10": 1.3, "optB88-vdW": 1.19, "RPBE": 1.1}}, "reaction_energy_eV": {"covered": {"rev-vdW-DF2": -0.57, "r²SCAN+rVV10": -0.76, "optB88-vdW": -0.4, "RPBE": -0.05, "range": "0.71 eV, 160% of their mean size (0.36 eV without RPBE)", "signs": "agree"}, "clean": {"rev-vdW-DF2": -0.55, "r²SCAN+rVV10": -0.67, "optB88-vdW": -0.47, "RPBE": -0.18}}, "rise_of_the_top_from_the_clean_face_eV": {"rev-vdW-DF2": 0.24, "r²SCAN+rVV10": 0.27, "optB88-vdW": 0.22, "RPBE": 0.3, "range": "0.08 eV, 31% of their mean size (0.05 eV without RPBE)", "signs": "agree"}, "rates": {"about": "By transition-state theory, at kT/h over the highest in free energy of the top and the two sides, with no tunnelling, diffusion or count of equivalent paths. Where two fragments meet, a constant is per site, and is to be multiplied by both coverages. The adsorbate's atoms vibrate harmonically on a rigid slab, with imaginary modes and those under 50 cm⁻¹ raised to that, which understates the entropy of what is loosely bound. They leave out the layer's own vibrations and the entropy of its arrangements.", "°C": [200, 300, 400], "forward": {"rev-vdW-DF2_zero_point_change_to_the_top_eV": -0.18, "rev-vdW-DF2_prefactor_over_the_top_at_300_°C_per_s": "1.6e+12", "log10_rate_constant_per_s": {"rev-vdW-DF2": [5.8, 7.0, 7.8], "r²SCAN+rVV10": [5.7, 6.9, 7.8], "optB88-vdW": [4.7, 6.1, 7.1], "RPBE": [2.9, 4.6, 5.8], "range": [2.9, 2.4, 2.0], "range_without_RPBE": [1.1, 0.9, 0.7]}}, "backward": {"rev-vdW-DF2_zero_point_change_to_the_top_eV": -0.01, "rev-vdW-DF2_prefactor_over_the_top_at_300_°C_per_s": "1.9e+13", "log10_rate_constant_per_s": {"rev-vdW-DF2": [-0.9, 1.7, 3.4], "r²SCAN+rVV10": [-3.0, -0.1, 1.9], "optB88-vdW": [-0.2, 2.2, 3.9], "RPBE": [1.8, 3.8, 5.3], "range": [4.8, 3.9, 3.4], "range_without_RPBE": [2.8, 2.3, 2.0]}}, "from_the_gas": {"about": "Of an ideal gas that is trapped at every collision, and then either leaves or takes this step, on 15 sites a nm². It assumes a free way to where the path begins, which may be a ready hole in the layer, so the real chance may be orders of magnitude lower.", "collisions_per_site_and_s_at_10_Pa": [12000.0, 11000.0, 10000.0], "log10_chance_per_collision_if_the_way_in_is_free": {"rev-vdW-DF2": [-3.0, -3.2, -3.3], "r²SCAN+rVV10": [-1.8, -2.2, -2.5], "optB88-vdW": [-3.2, -3.3, -3.4], "RPBE": [-15.0, -13.1, -11.8], "range": [13.2, 10.9, 9.3], "range_without_RPBE": [1.4, 1.1, 0.9]}}}, "in_rev-vdW-DF2": {"apart": {"CH3CH2OH*": "O to 2 Mo", "CH2CH2OH*": "C to 2 Mo; H to 1 Mo; O to 2 Mo", "H*": "H to 3 Mo"}, "along_the_path": {"before": {"eV_against_the_top_on_the_structures_mesh": -0.68, "parting_C1–H4_Å": 1.1, "bonded": "O to 1 Mo"}, "top": {"eV_against_the_top_on_the_structures_mesh": 0.0, "parting_C1–H4_Å": 1.48, "bonded": "C to 1 Mo; H to 1 Mo; O to 1 Mo"}, "after": {"eV_against_the_top_on_the_structures_mesh": -1.15, "parting_C1–H4_Å": 3.03, "bonded": "C to 2 Mo; H to 1 Mo; H to 3 Mo; O to 1 Mo"}}, "at_the_top": {"bonds_to_the_slab_Å": {"C1–Mo(s)": [2.46], "H4–Mo(s)": [1.88], "O8–Mo(s)": [2.27]}, "own_bonds_Å": {"C1–H2": 1.1, "C1–H3": 1.1, "C1–C5": 1.51, "C5–H6": 1.1, "C5–H7": 1.1, "C5–O8": 1.47, "O8–H9": 0.99}, "bader_charge_e": -0.44, "bader_charges_e": {"C1": -0.22, "H2": 0.03, "H3": 0.0, "H4": -0.15, "C5": 0.42, "H6": 0.01, "H7": 0.02, "O8": -1.08, "H9": 0.53}, "work_function_eV": {"the_layer_alone": 3.86, "with_it": 3.48}, "wavenumbers_cm-1": "1139i 100 122 135 199 250 278 484 524 577 681 805 896 996 1024 1083 1199 1283 1323 1375 1419 1528 2927 2941 2978 3008 3337", "to_the_nearest_spectators_Å": ["H7–H(l) 2.18", "O8–H(l) 2.65"], "structure_Å": "C1 0.00 0.00 2.39; H2 0.50 0.98 2.42; H3 -0.95 0.11 2.94; H4 -0.80 -0.51 1.25; C5 0.88 -1.08 2.97; H6 0.59 -1.36 4.00; H7 1.93 -0.78 2.97; O8 0.88 -2.33 2.20; H9 -0.02 -2.75 2.21; Mo(s) 0.34 0.23 -0.03; Mo(s) 1.26 -2.35 -0.04; H(l) 3.74 0.08 2.08; H(l) 2.27 -4.51 2.79"}}, "doubts": ["The barrier to getting through the layer from the gas has no estimate here, and may be what limits this step."], "run_times": ["a search for a fragment's layers with the learned potential PET-MAD (114 atoms): 840 s on 16 vCPUs (AMD EPYC).", "anneals by molecular dynamics, and relaxations with a learned potential, and not DFT (84 atoms): 120 s on one shared H100.", "relaxations with a learned potential, and not DFT (84 atoms): 2 s on one shared H100.", "rev-vdW-DF2 relaxation of a slab in our DFT code, 5 runs (84 atoms): 75 to 227 s each on 16 vCPUs (AMD EPYC, Intel Xeon).", "rev-vdW-DF2 single point on a slab in our DFT code, with a search for lower electronic states, 3 runs (84 to 93 atoms): 36 to 327 s each on 16 vCPUs (AMD EPYC).", "a search for a fragment's poses with the learned potential PET-MAD (73 atoms): 307 s on 16 vCPUs (AMD EPYC).", "a search for a step's saddles with the learned potential PET-MAD, 2 runs (73 to 93 atoms): 864 to 1,742 s each on 16 vCPUs (AMD EPYC, Intel Xeon).", "a search for a fragment's poses among spectators with the learned potential PET-MAD (93 atoms): 263 s on 16 vCPUs (AMD EPYC).", "rev-vdW-DF2 search for a saddle and its ends in our DFT code, with the learned potential PET-MAD choosing the steps (93 atoms): 3,372 s on 16 vCPUs (AMD EPYC).", "r²SCAN+rVV10 single point on a slab in our DFT code, with a search for lower electronic states, 2 runs (84 to 93 atoms): 217 to 221 s each on 16 vCPUs (AMD EPYC).", "optB88-vdW single point on a slab in our DFT code, with a search for lower electronic states, 2 runs (84 to 93 atoms): 58 to 94 s each on 16 vCPUs (AMD EPYC).", "RPBE single point on a slab in our DFT code, with a search for lower electronic states, 2 runs (84 to 93 atoms): 46 to 66 s each on 16 vCPUs (AMD EPYC).", "rev-vdW-DF2 force constants of an adsorbate by finite differences in our DFT code, 2 runs (93 atoms): 381 to 599 s each on 16 vCPUs (AMD EPYC)."]}